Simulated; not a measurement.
{"formula": "Sn3Se4", "space_group": "R-3m", "property": "surface energy and work function", "of": {"face": "(0 1 -1 11)", "termination": "Se, with Sn at 0.18 Å beneath it as cut"}, "method": {"name": "r²SCAN+rVV10 on a slab", "program": "dft", "known_error": "In our r²SCAN tests, work functions were 0.2 eV too low on average and up to 0.7 (37 faces of 16 crystals), and five elements' mean surface energies within 21% of measurement; compounds' are untested."}, "notes": ["The surface stress is rough: in our test on one face of a metal, it went from 0.8 to 1.9 N/m with the mesh and the thickness.", "Layers, chains or molecules can stay where the learned potential left them, with forces under the limit, so the outer atoms' moves are unsure.", "The cut breaks 8.1 Sn–Se (2.75 to 3.05 Å) bonds per nm², for the two new faces together.", "The slab is bare and stoichiometric. A learned potential (PET-OMat) chose its cut and starting positions, from which r²SCAN+rVV10 relaxed it. A reconstruction may have been missed, and no other thickness was tried.", "The values leave out spin–orbit coupling."], "structure": {"cell": {"a": 4.046, "c": 39.178}, "sites": [["Sn", "3a", 0, 0, 0], ["Sn", "6c", 0, 0, 0.2409], ["Se", "6c", 0, 0, 0.1295], ["Se", "6c", 0, 0, 0.3756]], "relaxed_in": "r²SCAN+rVV10", "starting_structure": "a calculated one from the Alexandria database", "slab": {"atoms": 35, "thickness_A": 12.5, "surface_cell": {"a": 4.05, "b": 18.43, "gamma": 83.7}}}, "values": {"surface_energy_J_per_m2": 0.35, "work_function_eV": 4.76, "tensile_surface_stress_averaged_over_directions_N_per_m": 0.5, "outer_atoms_move_out_from_slab_middle_A": {"Se": -0.12}}, "ground_state": {"method": "r²SCAN+rVV10", "program": "dft", "energy_above_hull_meV_per_atom": 39, "magnetic_order": "none"}, "run_times": {"this_property": ["The learned potential PET-OMat, first guess at the structure, which DFT may not use (7 atoms): 7 s on 4 vCPUs (AMD EPYC).", "The learned potential PET-OMat, screening and relaxations of candidate slabs, 3 runs (at most 112 atoms): from 53 s (1 face) to 2.2 min (14 faces) on 16 vCPUs, summing to 4.6 min.", "r²SCAN+rVV10 relaxation in a fixed cell (7 atoms, 81 k-points, cell with vacuum, 5 steps): 42 s on 4 vCPUs (AMD EPYC 7R43).", "r²SCAN+rVV10 relaxation in a fixed cell, 3 runs (cell with vacuum): from 1.9 min (35 atoms, 18 k-points, 9 steps) to 4.8 min (56 atoms, 18 k-points, 14 steps) on 16 vCPUs (AMD EPYC), summing to 8.9 min.", "r²SCAN+rVV10 single point, 2 runs (7 atoms): 13 s (196 k-points, cell with vacuum) and 29 s (980 k-points) on 4 vCPUs (Intel Xeon 6975P-C).", "r²SCAN+rVV10 single point, 6 runs: from 38 s (7 atoms, 1,092 k-points) to 1.8 min (56 atoms, 28 k-points, cell with vacuum) on 16 vCPUs (AMD EPYC), summing to 6.6 min.", "r²SCAN+rVV10 single point with band energies (28 atoms, 56 k-points, bands at 21 k-points, cell with vacuum): 70 s on 16 vCPUs (AMD EPYC).", "Together these used 5.8 vCPU-hours.", "These runs were for 4 cuts of its faces together."]}}